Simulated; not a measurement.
{"formula": "LaAu3Ga2", "space_group": "C2/m", "property": "Bader charges", "method": {"name": "r²SCAN, with Bader's analysis of the density", "program": "our DFT code", "known_error": "In our tests on over 100 crystals, our DFT code's and VASP's mean charges of an element differed by 0.01 e in the median, and by about 0.3 e at most, in perchlorates, where our DFT code's match a calculation with all the electrons."}, "notes": ["Sites are numbered by element in the order of the structure's list, and are given only where an element's atoms differ by 0.05 e or more.", "A Bader charge is not an oxidation state: in a salt it's usually smaller, and in an alloy it also counts how the atoms share the space.", "Our own script averages the atoms' charges, and gives any maximum of the density on a bond between two like atoms of a non-metal or metalloid to those atoms.", "Electrons between the atoms, as in an electride, count as an atom's unless the density has a maximum there.", "The values leave out spin–orbit coupling."], "structure": {"cell": {"a": 16.885, "b": 4.419, "c": 7.496, "beta": 117.17}, "sites": [["La", "4i", 0.1507, 0, 0.2218], ["Au", "4i", 0.0349, 0, 0.7081], ["Au", "4i", 0.3193, 0, 0.0634], ["Au", "4i", 0.3792, 0, 0.4929], ["Ga", "4i", 0.191, 0, 0.7063], ["Ga", "4i", 0.4878, 0, 0.1518]], "relaxed_in": "r²SCAN", "starting_structure": "a calculated one from the Alexandria database"}, "values": {"mean_charges_e": {"La": 1.66, "Au": -0.73, "Ga": 0.27}, "charges_of_unlike_sites_e": {"Au1": -0.64, "Au2": -0.73, "Au3": -0.83, "Ga1": 0.32, "Ga2": 0.22}, "mean_basin_volumes_Å3": {"La": 22.2, "Au": 23.4, "Ga": 16.1}}, "ground_state": {"method": "r²SCAN", "program": "our DFT code", "energy_above_hull_meV_per_atom": 58, "magnetic_order": "none"}, "notes_on_the_results": {"notes": ["The remaining notes are on the crystal's structure and ground state.", "Another structure of this formula, one from Alexandria in space group C2/m too but with its atoms arranged differently, lies 45 meV per atom below the crystal."]}, "run_times": {"this_property": ["Our DFT code, r²SCAN single point with Bader charges (12 atoms, 384 k-points): 37 s on 16 vCPUs (Intel Xeon)."]}}